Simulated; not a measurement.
{"formula": "K2CaSi2O5(CO3)", "space_group": "P6_322", "property": "Bader charges", "method": {"name": "r²SCAN, with Bader's analysis of the density", "program": "our DFT code", "known_error": "In our tests on over 100 crystals, our DFT code's and VASP's mean charges of an element differed by 0.01 e in the median, and by about 0.3 e at most, in perchlorates, where our DFT code's match a calculation with all the electrons."}, "notes": ["Sites are numbered by element in the order of the structure's list, and are given only where an element's atoms differ by 0.05 e or more.", "A Bader charge is not an oxidation state: in a salt it's usually smaller, and in an alloy it also counts how the atoms share the space.", "Our own script averages the atoms' charges, and gives any maximum of the density on a bond between two like atoms of a non-metal or metalloid to those atoms.", "The remaining notes are on the crystal's structure and ground state.", "The gap in r²SCAN is typically 20 to 30% too narrow, by our tests."], "values": {"mean_charges_e": {"K": 0.87, "Ca": 1.64, "Si": 3.33, "C": 2.35, "O": -1.55}, "charges_of_unlike_sites_e": {"O1": -1.63, "O2": -1.7, "O3": -1.34}, "mean_basin_volumes_Å3": {"K": 18.9, "Ca": 11.6, "Si": 2.8, "C": 3.5, "O": 16.8}}, "structure": {"cell": {"a": 5.035, "c": 17.917}, "sites": [["K", "4e", 0, 0, 0.1296], ["Ca", "2c", "1/3", "2/3", 0.25], ["Si", "4f", "1/3", "2/3", 0.0337], ["C", "2d", "1/3", "2/3", 0.75], ["O", "4f", "1/3", "2/3", 0.1216], ["O", "6g", 0.4037, 0, 0], ["O", "6h", 0.8138, 0.6276, 0.25]], "relaxed_in": "r²SCAN", "starting_structure": "a calculated one from the Open Quantum Materials Database"}, "ground_state": {"method": "r²SCAN", "program": "our DFT code", "energy_above_hull_meV_per_atom": 0, "magnetic_order": "none"}, "run_times": {"this_property": ["Our DFT code, r²SCAN single point with Bader charges (28 atoms, 192 k-points): 21 s on 16 vCPUs (Intel Xeon)."]}}